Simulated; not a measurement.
{"formula": "Y2RhAl4Ge2", "space_group": "I4/mmm", "property": "optical response and colour of a metal", "method": {"name": "r²SCAN", "program": "dft", "known_error": "In our tests on 21 metals, its reflectance near 633 nm missed the measured one by 4 percentage points in the median, but by 19 to 28 in copper, TiN and AuAl₂, and in an earlier test by 38 in VN."}, "notes": ["The spectrum is that of independent particles, without local fields or spin–orbit coupling. The free electrons' damping isn't calculated, but taken as 0.1 eV. The transitions between bands are smeared by 0.1 eV, and their lifetimes, which would smooth peaks and dips, are left out.", "A reflectance is a flat surface's at normal incidence, and the colour is that of its mirror reflection in daylight. They and ε are means over polarisations. The film is free-standing and has that mean ε, and the sunlight is AM1.5G. The sphere is far smaller than the wavelength, and a value for a range is a mean over photon energy. The dip is the lowest clear local minimum from 390 to 750 nm, and its place is only rough.", "The lowest plasmon is taken as the first energy at which ε₁ rises through zero with an ε₂ under 2, or under 5 if that zero is sharp. The strongest peak of energy loss can lie far higher. Over 8 eV ε₁ often grazes zero, so the plasmon can be many eV wide, and another zero could have counted. Its energy hasn't been tested against measurement."], "structure": {"cell": {"a": 4.188, "c": 19.566}, "sites": [["Y", "4e", 0, 0, 0.1848], ["Rh", "2a", 0, 0, 0], ["Al", "8g", 0, 0.5, 0.0683], ["Ge", "4e", 0, 0, 0.3366]], "relaxed_in": "r²SCAN", "starting_structure": "a calculated one, made by putting other elements into a structure from the Materials Project or the Crystallography Open Database and relaxing it with the learned potential PET-OMat"}, "values": {"unscreened_plasma_energy_of_free_electrons_eV": 3.23, "least_unscreened_plasma_energy_over_polarisations_eV": 2.03, "polarisation_of_plasmon_and_onset": "across c", "lowest_plasmon_eV": 15.93, "interband_onset_eV": null, "reflectance_percent": {"450 nm": 46, "550 nm": 44, "633 nm": 43, "650 nm": 43}, "permittivity_at_633_nm": {"ε1": 6.3, "ε2": 15}, "dip_in_reflectance": {"wavelength_nm": 600, "reflectance_percent": 42}, "interband_ε2": {"0.5 eV": 23, "0.75 eV": 24, "1 eV": 21, "1.25 eV": 21, "1.5 eV": 18, "2 eV": 14, "3 eV": 17, "5 eV": 11}, "colour_CIELAB": {"L*": 72, "a*": 0, "b*": -3, "C*": 3}, "sunlight_absorbed_by_an_opaque_piece_percent": 51, "daylight_through_a_10_nm_film_percent": 29, "width_of_hyperbolic_range_eV": 0.12, "absorption_of_a_small_sphere_in_water_um2_per_um3": {"400 to 700 nm": 12, "700 to 1350 nm": 6.0}, "mean_interband_ε2_from_800_to_2500_nm": 22}, "ground_state": {"method": "r²SCAN", "program": "dft", "energy_above_hull_meV_per_atom": 0, "magnetic_order": "none"}, "notes_on_the_results": {"notes": ["The free electrons' plasma energy is 3.23 eV (3.7 across c and 2.0 along c). The plasmon is given for light polarised across c, where the crystal conducts best. That polarisation's ε₁ first rises through zero at 0.85 eV, but with an ε₂ of 21 that is too damped to count as a plasmon. The lowest zero that is sharp, or has little loss, is the plasmon at 15.93 eV.", "Up to 8 eV, the mean ε₂ of the transitions between bands has a local peak of 18 at 2.9 eV. For light polarised across c, the ε₂ of the transitions between bands is already over 1 at 0.3 eV, the lowest energy that is looked at, so no onset is given. A clear window, in which it stays under 1 just above the plasmon, is looked for only where the plasmon lies under 5 eV.", "At 633 nm, by axis, ε is 5.0 + 11i across c and 8.9 + 22i along c. Depending on the polarisation, it reflects 39% across c and 51% along c, a contrast of 12 points.", "The absorption of a small sphere of it in water has no strong, clear peak between 0.5 and 5 eV, but rises to 47 μm² per μm³ by 5 eV. The sphere's plasmon needs ε₁ near −3.5 and a small ε₂.", "From 0.44 eV to 0.56 eV the crystal is hyperbolic: ε₁ is negative for one polarisation and positive for another, and in both larger in size than ε₂. The loss matters least at 0.48 eV, where ε is −50 + 38i across c and 27 + 20i along c. Its lower end is set by the positive ε₁, and just beyond it ε is 18 + 18i along c. Its upper end is set by the negative ε₁, and just beyond it ε is −28 + 28i across c."]}, "run_times": {"this_property": ["r²SCAN single point with independent-particle optics (9 atoms, 512 k-points, 66 empty bands, k·p interpolation between the k-points): 8.3 min on 4 vCPUs (AMD EPYC)."]}}